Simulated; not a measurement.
{"formula": "RbMnTiCl6", "space_group": "C2/c", "property": "magnetic ordering temperature, exchange couplings and magnons", "method": {"name": "r²SCAN+U+rVV10 (U = 1.7 eV on Mn and 1.4 eV on Ti) fit to collinear orders' energies, with a classical Monte Carlo", "program": "The DFT code and UppASD 6.0.2", "known_error": "On oxides and fluorides with a U it was mostly too low, and came within a quarter of the measured ordering temperature for 7 of 9 in our first test but only 1 of 11 in a second, where it gave 0.1 to 2 times the measured one, and it was far too high for a ferromagnetic iodide."}, "notes": ["These values belong to the calculated collinear order, which may well not be the real one, and another order would have others.", "The couplings are from the energies of collinear orders, with the relaxed crystal held. 13 runs were made, in cells of up to 36 atoms. The k-meshes have 8 to 16 points.", "The model leaves out anisotropy, which can hold a collinear order against a small gain.", "The Curie–Weiss temperature is much rougher than an ordering temperature, and can have the wrong sign where couplings compete.", "A coupling's neighbours are the number of such pairs that an atom of its first site has, on average.", "With a U the couplings and magnons may still be too strong. Classical spins order too low, which can hide that in the temperature.", "The remaining notes are on the crystal's structure and ground state.", "The crystal's structure is within 0.1 Å of space group P-31c.", "In our tests on five chlorides and bromides, the gap in r²SCAN with a U was up to 1.5 eV too narrow.", "r²SCAN+U+rVV10 can choose the wrong magnetic order, or give one to a crystal that really has none.", "With a U, an order of the d orbitals can distort a crystal far more than it really does."], "caution": "Some of these results are doubtful; see the notes after them.", "structure": {"cell": {"a": 6.483, "b": 11.2, "c": 14.295, "beta": 90.27}, "sites": [["Rb", "4a", 0, 0, 0], ["Mn", "4e", 0, 0.3297, 0.25], ["Ti", "4e", 0, 0.6663, 0.25], ["Cl", "8f", 0.1299, 0.4957, 0.8477], ["Cl", "8f", 0.1763, 0.1884, 0.8481], ["Cl", "8f", 0.195, 0.1838, 0.3506]], "relaxed_in": "r²SCAN+U+rVV10 (U = 1.7 eV on Mn and 1.4 eV on Ti)", "starting_structure": "a calculated one from the Alexandria database"}, "values": {"curie_temperature_K": null, "mean_field_temperature_K": null, "curie_weiss_temperature_K": 1.9, "model_keeps_the_order": false, "magnon_bandwidth_meV": null, "mean_spins_with_what_they_induce_μB": {"Mn": 5.0, "Ti": 1.0}, "chief_couplings": [{"pair": "Mn–Ti", "distance_Å": 3.72, "neighbours": 2, "J_meV": 0.94}, {"pair": "Mn–Ti", "distance_Å": 3.77, "neighbours": 1, "J_meV": -0.09}, {"pair": "Mn–Mn", "distance_Å": 6.47, "neighbours": 2, "J_meV": -0.05}, {"pair": "Mn–Mn", "distance_Å": 6.47, "neighbours": 4, "J_meV": -0.03}, {"pair": "Ti–Ti", "distance_Å": 6.47, "neighbours": 2, "J_meV": -0.06}, {"pair": "Ti–Ti", "distance_Å": 6.47, "neighbours": 4, "J_meV": 0.04}]}, "ground_state": {"method": "r²SCAN+U+rVV10", "program": "dft", "energy_above_hull_meV_per_atom": 22, "magnetic_order": "ferromagnetic", "kind_of_order_is_decided_in_this_method": false}, "notes_on_the_results": {"notes": ["They are fitted to E = −Σ J e·e over pairs of unit vectors, so a positive J favours parallel spins. There are 7 couplings, out to 7.1 Å, which take in those of longer bonds. Of the couplings, 1 is too small to tell from none, and taken as none. The fit misses the energies by 0.00 meV per spin, where those energies span 2.0 meV per spin. One of the orders lies 0.05 meV per spin below the calculated order.", "All of one atom's couplings add up to: Mn +1.58, Ti +1.84 meV.", "Cooled in UppASD, the model ends in a spiral or canted state, 0.06 meV per spin below this order. That gain is 6.1% of the cooled state's energy. In that state the Mn–Ti pairs at 3.77 Å that are parallel in this order have a mean cosine of −1.00, and the Ti–Ti pairs at 6.47 Å that are parallel in this order have a mean cosine of −0.33.", "In a classical Monte Carlo (UppASD) the cooled state orders at 1.1 K, against 7.1 K in mean field. Since that state isn't the collinear order that was calculated, neither of its temperatures is given as a value. In one direction its order has next to no stiffness, since its layers or chains are hardly coupled or since couplings cancel, and a lone layer or chain of such spins never quite orders. So the Monte Carlo's figure is only an estimate: the temperature at which the order spreads across the finite sample that was simulated, or across one of its layers. Whether and where the real crystal orders would depend on its anisotropy and on quantum fluctuations, which are left out.", "With the same couplings, quantum spins that all had one S would have mean-field and Curie–Weiss temperatures (S + 1)/S times as large as these classical ones. But the model's moments differ in size, and if the real spins do too, no such factor holds.", "The remaining notes are on the crystal's structure and ground state.", "The crystal's relaxation began in space group P-31c with 18 atoms in the primitive cell, and didn't keep that symmetry.", "The magnetic order is undecided, since the lowest states are too close to rank with confidence."]}, "run_times": {"this_property": ["r²SCAN+U+rVV10 single point, 4 runs (18 atoms, 16 k-points, spin-polarised): 31 to 44 s each on 4 vCPUs (Intel Xeon), summing to 2.5 min.", "r²SCAN+U+rVV10 single point, 9 runs (36 atoms, 8 k-points, spin-polarised): 13 to 49 s each on 16 vCPUs, summing to 4.5 min.", "UppASD, classical Heisenberg Monte Carlo temperature scan with the model's ground state (4 spins and 18 couplings per cell, supercells of some thousands of spins): 30 s on 16 vCPUs (AMD EPYC).", "Together these used 90 vCPU-minutes."]}}